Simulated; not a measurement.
{"property": "XPS core-level shifts at a defect", "host": "wurtzite ZnO", "formula": "ZnO", "space_group": "P6_3mc", "defect": "Si on a site of Zn", "symbol": "Si_Zn(+2)", "charge": 2, "series": ["Core-level shifts of the host's atoms around a guest on a site of Zn in wurtzite ZnO"], "method": "Every value is calculated by DFT, and not measured, in the plane-wave PAW program VASP 6.6.1. The cell has 140 sites, on a lattice from r²SCAN in our DFT code, with one mean-value k-point, a cutoff of 410 eV, a finer grid for the density than usual and the PAW files O, Si_GW and Zn. The start is the lowest state of this charge in an earlier search of many sites, shapes and spins, in r²SCAN and HSE06. Its relaxation is in the meta-GGA r²SCAN, as a closed shell. That state's bonds, charges and core levels are used to choose at most three atoms, within 5.5 Å of the defect. On that structure, r²SCAN, the screened hybrid HSE06 and the GGA PBEsol give each one's binding energy as the difference of two total energies (ΔSCF), without and with a whole core hole. Its electron leaves the cell, the valence electrons relax, and the atoms and the other core electrons are held. The hole has no spin, and there is no spin–orbit coupling. Such an energy holds a constant of the PAW file, so only its shift is given, from a reference in the same supercell. Our own code aligns each cell with the perfect one by its far atoms' core levels, and takes out the potential of a charged defect's images, as Kumagai and Oba's point charges (Phys. Rev. B 89, 195205) in the crystal's calculated static permittivity. Bader charges are from critic2, with the smooth valence density summed in the whole density's basins, so they can differ from all-electron ones. The warm-ups start from neutral atoms' density, which in a charged cell draws a harmless warning from VASP's mixer (BRMIX).", "definitions": "A positive shift is to a higher binding energy. It's that between two peaks of one sample, with one Fermi level, in the limit of few defects. A defect that moves the Fermi level also moves all the peaks together, which isn't counted. A charged defect's own potential is counted, with no screening by free carriers or by a nearby defect of the other sign. The initial-state part is from the Kohn–Sham core level in the ground state, and the screening part is the rest, which is negative where the electrons screen the hole better than at the reference. The final state is the one that an SCF with a closed shell reached, and there are no satellites, widths or intensities. Few atoms lie beside a dilute defect, so a shift doesn't show that its peak could be seen. A small v is a vacancy.", "lab_check": "This method missed its lab check, whose mark was a mean miss of 25%. On 36 shifts of a host's atom with one or two known bonds changed, r²SCAN's mean miss was 0.63 eV, or 56% of the measured shifts' mean size (59% in HSE06 and 52% in PBEsol). Of the 34 that were measured at 0.3 eV or more, it gave 33 the right sign and 1 almost no shift, but it gave the smaller shift of Si–H in silicon the wrong sign. All are lines of O, C, Si, Ge or As, so no metal's line was checked, and none was measured at a lone defect in a bulk crystal. They are of the same bond at a surface, at an interface or in a film, where its strain, screening and charge differ. Our shift was too large in 13 of the 14 where our defect was charged (mostly O–H), and too small in 15 of the 22 where it was neutral. On 6 shifts between two forms of a guest, mostly in heavily doped or implanted samples, r²SCAN's mean miss was 2.55 eV (89%), with every sign right. Most of that miss is from two shifts in SiO₂ between forms of opposite charge, which it made about 2.5 times too large.", "known_error": "In our tests in r²SCAN, a cell about twice as large moved 35 shifts at 16 charged defects by a mean 0.02 eV (1.5% of their mean size) and at most 0.08, and 12 shifts at 6 neutral ones by a mean 0.04 eV (6%) and at most 0.15, at a deep defect in silicon. A cutoff of 600 eV with harder PAW files for the light elements moved 20 shifts by a mean 0.01 eV (0.7%). Like atoms' core levels in the perfect cells differ by up to 0.04 eV, and mostly by under 0.01, so a shift of under 0.1 eV means little. Searching 61 defects again, with three times the random moves, found a lower state at 7 of their 183 stable charges (4%).", "notes": ["Si's own line isn't given, as this defect is the reference for Si's other forms in this crystal."], "lines": [{"line": "O 1s", "atom": "O3", "which": "the O whose bonds the defect changes most, or one of several such, which is on or near a site of its own, 1.7 Å from the nearest part of the defect", "neighbours_in_r²SCAN": "1 Si at 1.66 Å and 3 Zn at 2.14 to 2.15 Å", "Bader_charge_in_r²SCAN_e": -1.49, "against": "the line of O in the perfect crystal", "shift_eV": {"r²SCAN": 2.08, "HSE06": 2.18, "PBEsol": 1.91}, "agreement_between_methods": "The three methods agree on the sign. They span 0.27 eV, or 13% of their mean size.", "parts_in_r²SCAN_eV": {"initial_state": 1.71, "screening": 0.37}, "alignment_and_images_included_in_r²SCAN_eV": 0.76, "reference_sites_in_r²SCAN": [{"neighbours": "4 Zn at 1.97 to 1.98 Å", "Bader_charge_e": -1.27}]}, {"line": "Zn 2p", "atom": "Zn18", "which": "of the Zn at and around the defect, the one with the largest initial-state shift, which is on or near a site of its own, 3.3 Å from the nearest part of the defect", "neighbours_in_r²SCAN": "4 O at 1.94 to 2.14 Å", "Bader_charge_in_r²SCAN_e": 1.28, "against": "the line of Zn in the perfect crystal", "shift_eV": {"r²SCAN": 1.12, "HSE06": 1.16, "PBEsol": 1.06}, "agreement_between_methods": "The three methods agree on the sign. They span 0.10 eV, or 9% of their mean size.", "parts_in_r²SCAN_eV": {"initial_state": 1.1, "screening": 0.02}, "alignment_and_images_included_in_r²SCAN_eV": 0.73, "reference_sites_in_r²SCAN": [{"neighbours": "4 O at 1.97 to 1.98 Å", "Bader_charge_e": 1.27}]}], "structure_in_r²SCAN": {"shape": "One Si lies on a 4-fold site of Zn, with 4 O at 1.66 to 1.67 Å.", "largest_force_eV_per_Å": 0.02, "triplet_above_the_closed_shell_at_this_structure_and_k_point_eV": 2.02, "nearest_and_most_shifted_atoms": {"columns": "atom, x, y and z (Å from the defect's middle), Bader charge (e), and initial-state shift (eV; O 1s and Zn 2p) from its own site in the perfect crystal, or for one of the defect's own atoms from its reference", "rows": ["Si1 0.000 0.000 0.000 +3.19 –", "O2 -0.001 1.571 -0.540 -1.49 +1.70", "O3 1.362 -0.786 -0.537 -1.49 +1.71", "O4 -1.362 -0.785 -0.536 -1.49 +1.71", "O5 0.000 -0.001 1.666 -1.49 +1.72", "Zn6 1.655 -0.955 2.600 +1.28 +1.08", "Zn7 -1.656 -0.953 2.602 +1.28 +1.09", "Zn8 -0.001 1.908 2.605 +1.28 +1.08", "O9 0.000 -0.001 -3.245 -1.27 +0.84", "Zn10 -1.612 -0.928 -2.668 +1.28 +1.06", "Zn11 1.611 -0.929 -2.672 +1.28 +1.07", "Zn12 1.658 2.803 0.004 +1.28 +1.08", "Zn13 0.000 1.860 -2.677 +1.28 +1.06", "Zn14 -1.602 -2.840 0.005 +1.28 +1.09", "Zn15 1.602 -2.840 0.005 +1.28 +1.09", "Zn16 -1.663 2.807 0.006 +1.28 +1.09", "Zn17 3.266 0.030 0.012 +1.28 +1.10", "Zn18 -3.268 0.032 0.012 +1.28 +1.10"]}, "primitive_cell_Å": ["3.2354 0.0000 0.0000", "-1.6177 2.8020 0.0000", "0.0000 0.0000 5.2115"], "supercell_matrix": [[2, 4, -1], [1, -3, -1], [-4, -3, -1]], "nearest_image_Å": 12.4}, "run_times": ["r²SCAN relaxation in VASP, with core levels and a triplet's single point (140 atoms): 780 s on 16 vCPUs (Intel Xeon).", "r²SCAN relaxation of the perfect cell in VASP, with core levels (140 atoms): 606 s on 16 vCPUs (AMD EPYC).", "r²SCAN single point in VASP, and its Bader charges in critic2, 2 runs (140 atoms): 509 to 525 s each on 16 vCPUs (AMD EPYC).", "r²SCAN single points without a core hole and with each, in VASP, from a semilocal warm-up, 3 runs (140 atoms): 648 to 1,176 s each on 16 vCPUs (AMD EPYC).", "HSE06 single point without a core hole, in VASP, from a semilocal warm-up, 2 runs (140 atoms): 999 to 1,409 s each on 16 vCPUs (AMD EPYC, Intel Xeon).", "HSE06 single point with a core hole, in VASP, from a semilocal warm-up, 4 runs (140 atoms): 1,057 to 1,996 s each on 16 vCPUs (AMD EPYC, Intel Xeon).", "PBEsol single points without a core hole and with each, in VASP, from a semilocal warm-up, 3 runs (140 atoms): 512 to 675 s each on 16 vCPUs (AMD EPYC, Intel Xeon).", "PBEsol single point without a core hole, in VASP, from a semilocal warm-up (140 atoms): 241 s on 16 vCPUs (AMD EPYC)."]}